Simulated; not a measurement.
{"formula": "ZnBeSe2", "space_group": "I-42d", "property": "point defect", "of": {"defect": "Be vacancy"}, "method": {"name": "HSE06 supercell at one k-point, with the atoms held where r²SCAN left them after a search in PBEsol, and corrected for its size", "program": "VASP 6.6.1, with our DFT code for the band gap and the permittivities, and pydefect 0.10.1 for the correction", "known_error": "This sort of defect wasn't checked systematically, but donors' levels deeper than 0.1 eV were 0.3 eV from measured ones on average, and anion vacancies' 0.5 eV; it binds localised holes less deeply than our study in r²SCAN, by up to 2 eV in the widest gaps."}, "notes": ["Charges from +4 to −2 were calculated, in a supercell of 48 atoms whose images lie 10.1 Å apart. There, at one mean-value k-point, away from Γ, VASP relaxed 34 defect structures with PBEsol, and then, with r²SCAN, the best at each charge that the defect held. A relaxation stops, often at its first step in the second functional, once it is predicted to gain under 4 meV more in the first or 8 meV in the second, and that gain is counted. One that runs out of steps may have up to 50 meV left. The size correction (after Kumagai and Oba) uses a static permittivity of 8.6 to 8.7 by axis.", "At a charge of 0 or above, the vacancy's holes can bond the anions around it in many ways. So further starting structures brought those anions together, or moved one towards the empty site. The most promising new structures, if any, were also relaxed in r²SCAN, and count where it finds them clearly lower. A still lower one isn't ruled out.", "The remaining notes are on the crystal's structure and ground state.", "The gap in r²SCAN is typically 20 to 30% too narrow, by our tests."], "caution": "Some of these results are doubtful; see the notes after them.", "values": {"host_band_gap_eV": 3.61, "stable_charges": [0, -1, -2], "further_charges_may_be_stable": true, "transition_levels": [{"charges": "0/-1", "above_valence_band_eV": null, "below_conduction_band_eV": null}, {"charges": "-1/-2", "above_valence_band_eV": 1.08, "below_conduction_band_eV": 2.53}]}, "structure": {"cell": {"a": 5.434, "c": 10.711}, "sites": [["Zn", "4a", 0, 0, 0], ["Be", "4b", 0, 0, 0.5], ["Se", "8d", 0.2815, 0.25, 0.125]], "relaxed_in": "r²SCAN", "starting_structure": "a calculated one, made by putting other elements into a structure from the Materials Project or the Crystallography Open Database and relaxing it with the learned potential PET-OMat"}, "ground_state": {"method": "r²SCAN", "program": "our DFT code", "energy_above_hull_meV_per_atom": 10, "magnetic_order": "none"}, "notes_on_the_results": {"notes": ["VASP then ran HSE06 on three of the defect's structures and on the perfect cell, with the atoms held. Those are the states that were stable in r²SCAN or might become so, and the hybrid hasn't tested any other charge. The valence-band top is the perfect cell's highest level, moved by r²SCAN's step from its k-point to the true top, and the gap of 3.6 eV is HSE06's by our DFT code.", "As the Fermi level rises through the gap, the defect's charge goes from 0 to −1, then −2. (0/−1) isn't settled: at a charge of 0, a further hole may well be held like the one before it, but this method can't show by how much. (−1/−2) lies 1.08 eV above the valence-band top and 2.53 eV below the conduction-band bottom. It isn't known whether the defect can turn positive.", "Counting from the valence-band top, the study from r²SCAN's energies, in the same gap, has (0/−1) not settled; (−1/−2) at 1.35 eV. That study's energy at a charge of −1 isn't plain r²SCAN's, whose self-interaction tends to spread a carrier. The trapped hole's energy is taken from its orbital, as calculated in the same structure without that carrier.", "At a charge of −2, its 4 nearest Se (at first 2.25 Å away) move by under 0.05 Å on average. At a charge of −1, with one unpaired electron and 42% of the atoms' spin on one Se, its 4 nearest Se (at first 2.25 Å away) move by under 0.05 Å on average.", "With self-interaction taken out, the study in r²SCAN traps a hole 1.35 eV from the valence-band top, at a charge of −1. Methods can differ by half an eV or more on such a carrier, even on one structure.", "These further numbers aren't settled. Another state at a charge of −1 isn't counted, since a carrier has a wide orbital, which in so small a cell gains too much by exchange with itself. If it is counted, then by HSE06's own states, at −1 and −2, (−1/−2) lies 1.09 eV above the valence-band top. The energy of so spread a hole depends on the cell. At its one k-point, the perfect crystal's highest filled level lies 0.16 eV below the valence-band top, and the hole gains up to 0.14 eV by exchange with itself.", "The study in r²SCAN has these doubts, which the hybrid hasn't tested. With the Fermi level at the valence-band top, Zn on Be's site and a distant vacancy of Zn together cost 0.6 eV less, so there this vacancy may turn into such a pair.", "HSE06 often makes so wide a gap too narrow, by a few tenths of an eV or, in the widest, by over 2 eV, so levels may lie further from one edge or both than is given, and one just inside the true gap may be missed."]}, "run_times": {"this_property": ["Our DFT code, r²SCAN single point (8 atoms, 75 k-points): 7 s on 4 vCPUs (AMD EPYC).", "Our DFT code, HSE06 single point with band energies (8 atoms, 32 k-points, bands at 1 k-point): 26 s on 16 vCPUs (AMD EPYC).", "Our DFT code, r²SCAN single point with band energies (8 atoms, 147 k-points, bands at 4 k-points): 8 s on 4 vCPUs (AMD EPYC).", "Our DFT code, r²SCAN DFPT Γ-point phonons, permittivity and Born charges with their ground state (8 atoms, 75 k-points, further k-points of its own for the field's response): 17 s on 16 vCPUs (AMD EPYC).", "pydefect, finite-size charge corrections, 44 runs: 2 to 4 s each on 4 vCPUs, summing to 1.8 min.", "Its runs, timed or not, include those on the perfect crystal, and the semilocal search for the defect's structures."]}}